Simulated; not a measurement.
{"formula": "C12H18N2O4", "space_group": "P2_1", "property": "spin–orbit splittings at the band edges", "method": {"name": "r²SCAN with spin–orbit coupling", "program": "dft", "known_error": "In our tests on 11 semiconductors with no atom heavier than tellurium, r²SCAN's split-off energies were typically 5% under the measured ones (in Carrier and Wei, arXiv:cond-mat/0403409), while its gaps are usually too narrow, and its spin splittings have had only one test against measurement (Sakano et al., arXiv:1205.3005)."}, "notes": ["The bands, and so the gap, were made self-consistent with spin–orbit coupling, with no atom moved.", "Coordinates of k are in the reciprocal axes of the conventional cell.", "The remaining notes are on the crystal's structure and ground state.", "In a crystal of molecules, the gap in r²SCAN+rVV10 was typically 35 to 45% narrower than by G₀W₀ in our tests."], "caution": "The crystal's structure or ground state is in some doubt; see the notes after the results.", "values": {"r²SCAN_gap_without_the_coupling_eV": 4.41, "r²SCAN_gap_with_the_coupling_eV": 4.41, "valence_top_at": "zone-boundary point k = (0, 0, 0.5)", "conduction_bottom_at": "near k = (0.5, 0, −0.17)", "valence_spin_splitting_meV": 0, "valence_spin_splitting_coefficient_α_eV_Å": "under 0.05", "conduction_spin_splitting_meV": 0, "conduction_spin_splitting_coefficient_α_eV_Å": "under 0.05"}, "structure": {"cell": {"a": 5.985, "b": 7.62, "c": 13.125, "beta": 101.73}, "sites": [["C", "2a", 0.0708, 0, 0.0916], ["C", "2a", 0.0481, 0.1049, 0.4134], ["C", "2a", 0.0945, 0.1035, 0.5303], ["C", "2a", 0.1529, 0.5999, 0.9402], ["C", "2a", 0.235, 0.432, 0.2093], ["C", "2a", 0.2596, 0.0236, 0.3841], ["C", "2a", 0.2911, 0.535, 0.0437], ["C", "2a", 0.2964, 0.5852, 0.857], ["C", "2a", 0.3497, 0.0896, 0.8439], ["C", "2a", 0.406, 0.1233, 0.7388], ["C", "2a", 0.3911, 0.5423, 0.2888], ["C", "2a", 0.4006, 0.9564, 0.4849], ["H", "2a", 0.0415, 0.8594, 0.0992], ["H", "2a", 0.0126, 0.2392, 0.3862], ["H", "2a", 0.1057, 0.5265, 0.6133], ["H", "2a", 0.1628, 0.0463, 0.1672], ["H", "2a", 0.0867, 0.3899, 0.2397], ["H", "2a", 0.1814, 0.0168, 0.0359], ["H", "2a", 0.1159, 0.7386, 0.9513], ["H", "2a", 0.1927, 0.1567, 0.8508], ["H", "2a", 0.222, 0.915, 0.3293], ["H", "2a", 0.2094, 0.6456, 0.7843], ["H", "2a", 0.3259, 0.3153, 0.1907], ["H", "2a", 0.3228, 0.9487, 0.8533], ["H", "2a", 0.3135, 0.6109, 0.345], ["H", "2a", 0.33, 0.4477, 0.8418], ["H", "2a", 0.352, 0.2472, 0.7013], ["H", "2a", 0.363, 0.1205, 0.3532], ["H", "2a", 0.359, 0.4019, 0.0357], ["H", "2a", 0.4609, 0.6495, 0.8817], ["O", "2a", 0.0198, 0.6671, 0.4126], ["O", "2a", 0.1475, 0.5287, 0.1169], ["O", "2a", 0.4237, 0.3724, 0.5019], ["O", "2a", 0.4762, 0.6519, 0.0735], ["N", "2a", 0.2962, 0.012, 0.5644], ["N", "2a", 0.378, 0.9675, 0.6689]], "relaxed_in": "r²SCAN+rVV10", "starting_structure": "a measured one from the Crystallography Open Database"}, "ground_state": {"method": "r²SCAN+rVV10", "program": "dft", "energy_above_hull_meV_per_atom": 225, "magnetic_order": "none"}, "notes_on_the_results": {"notes": ["Without the coupling, neither edge is a threefold level that lies clear of the other bands, so no split-off energy is given.", "Spins at the valence edge: the band's two branches lie within 1 meV of each other. Near the zone-boundary point k = (0, 0, 0.5) they have no splitting that is linear in k, or one with a coefficient under 0.05 eV Å.", "Spins at the conduction edge: the band's two branches lie within 1 meV of each other. Near the zone-boundary point k = (0.5, 0, 0) they have no splitting that is linear in k, or one with a coefficient under 0.05 eV Å.", "The remaining notes are on the crystal's structure and ground state.", "Its volume ends 5% smaller than in the measured structure from which it began. The calculation leaves out thermal and zero-point expansion.", "Another structure of this formula, a measured one (COD 2210806) in space group C2/c, made of separate C₆H₉O₂N molecules, lies 65 meV per atom below the crystal."]}, "run_times": {"this_property": ["r²SCAN single point, 2 runs (72 atoms): 10 s (24 k-points) and 35 s (72 k-points) on 16 vCPUs (Intel Xeon).", "r²SCAN single point with band energies, 2 runs (72 atoms, 24 k-points): 33 s (bands at 27 k-points) and 60 s (bands at 56 k-points) on 16 vCPUs (Intel Xeon).", "r²SCAN+SOC single point with band energies (72 atoms, 24 k-points, with a search for the band edges over many further k-points): 3.3 min on 16 vCPUs (Intel Xeon).", "Together these used 90 vCPU-minutes."]}}